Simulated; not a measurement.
{"formula": "Sr2TiO4", "space_group": "I4/mmm", "property": "Seebeck coefficient against doping and temperature", "of": {"carriers": "holes"}, "method": {"name": "Boltzmann equation at a constant relaxation time, on HSE06's bands with spin–orbit coupling, as our own script fitted them to its levels and r²SCAN's", "program": "The DFT code and BoltzTraP2 26.3.1", "known_error": "In our only tests with gaps over 1 eV in r²SCAN, on three oxides and TiCoSb, whose gaps reach 2.2 eV, it fell short of all 14 measured coefficients, typically by a third."}, "notes": ["BoltzTraP2 interpolated the bands from 201 k-points that symmetry leaves distinct, and misses further points near the edges by about 1 meV.", "Each mass is that of one parabolic band with as many holes and the same conductivity or Seebeck coefficient.", "The values without an axis are for grains of all orientations side by side.", "While one sign of carrier conducts, the coefficient depends on how the relaxation time changes with energy, and not on its length. The second set of values has scattering in proportion to the density of states, which in doped crystals missed measurements by more, nearly always falling short, and sometimes had the wrong sign.", "Doping only moves the Fermi level in the static crystal's bands, which is crude at 10²¹ per cm³. Phonon drag and polarons are left out, and whether the crystal can be so doped or so heated isn't calculated.", "The remaining notes are on the crystal's structure and ground state.", "The gap in r²SCAN is typically 20 to 30% too narrow, by our tests."], "caution": "Some of these results are doubtful; see the notes after them.", "structure": {"cell": {"a": 3.889, "c": 12.586}, "sites": [["Sr", "4e", 0, 0, 0.3547], ["Ti", "2a", 0, 0, 0], ["O", "4c", 0, 0.5, 0], ["O", "4e", 0, 0, 0.1578]], "relaxed_in": "r²SCAN", "starting_structure": "a measured one from the Crystallography Open Database"}, "values": {"net_doping_per_cm3": [1e+18, 1e+19, 1e+20, 1e+21], "seebeck_coefficient_microvolt_per_K": {"300 K": [649, 451, 260, 115], "600 K": [774, 576, 380, 200], "900 K": [843, 645, 447, 256]}, "seebeck_coefficient_with_scattering_by_density_of_states_microvolt_per_K": {"300 K": [581, 384, 194, 33], "600 K": [684, 486, 289, 106], "900 K": [756, 558, 360, 171]}, "seebeck_coefficient_by_axis_microvolt_per_K": {"a": {"300 K": [645, 447, 254, 106], "600 K": [779, 581, 386, 211], "900 K": [862, 664, 467, 278]}, "c": {"300 K": [652, 454, 265, 121], "600 K": [770, 572, 376, 192], "900 K": [827, 628, 430, 237]}}, "conductivity_over_relaxation_time_1e18_per_ohm_m_s": {"300 K": [0.017, 0.17, 1.7, 15], "600 K": [0.012, 0.12, 1.2, 11], "900 K": [0.0087, 0.087, 0.86, 8.0]}, "conductivity_over_relaxation_time_by_axis_1e18_per_ohm_m_s": {"a": {"300 K": [0.012, 0.12, 1.1, 9.3], "600 K": [0.008, 0.08, 0.79, 6.9], "900 K": [0.006, 0.06, 0.6, 5.6]}, "c": {"300 K": [0.029, 0.29, 2.8, 26], "600 K": [0.021, 0.21, 2.0, 18], "900 K": [0.014, 0.14, 1.4, 13]}}, "fermi_level_below_the_valence_band_top_eV": {"300 K": [-0.13, -0.07, 0.0, 0.09], "600 K": [-0.33, -0.21, -0.09, 0.04], "900 K": [-0.57, -0.39, -0.21, -0.03]}, "conductivity_mass_in_electron_masses": {"300 K": [1.6, 1.6, 1.6, 1.9], "600 K": [2.3, 2.3, 2.3, 2.6], "900 K": [3.2, 3.2, 3.3, 3.5]}, "seebeck_mass_in_electron_masses": {"300 K": [3.3, 3.3, 3.4, 4.3], "600 K": [4.4, 4.4, 4.5, 4.8], "900 K": [5.0, 5.0, 5.0, 5.1]}, "highest_power_factor_over_relaxation_time_1e10_W_per_m_K2_s": {"300 K": 20, "600 K": 43, "900 K": 53}, "doping_at_that_power_factor_per_cm3": {"300 K": 1e+21, "600 K": 1e+21, "900 K": 1e+21}, "seebeck_coefficient_at_that_power_factor_microvolt_per_K": {"300 K": 115, "600 K": 200, "900 K": 256}, "gap_of_these_bands_eV": 3.52}, "ground_state": {"method": "r²SCAN", "program": "dft", "energy_above_hull_meV_per_atom": 0, "magnetic_order": "none"}, "notes_on_the_results": {"notes": ["The bands are r²SCAN's, corrected by a fit to HSE06's own levels at 58 k-points. Near the edges the fit misses a point that is left out of it by about 2 meV, on average.", "The bands have a gap of 3.52 eV, against a gap of 2.43 eV in r²SCAN with spin–orbit coupling.", "Within 0.3 eV of their top, the valence bands have maxima at the zone-boundary point k = (0.5, 0.5, 0) (2 valleys), at a point near k = (0.2, 0.01, 0) (one valley, 0.13 eV lower), at Γ (one valley, 0.19 eV lower), at the zone-boundary point k = (0.5, 0.5, 0) (one valley, 0.24 eV lower) and further off at other points. Here k is in the reciprocal axes of the conventional cell. Valleys with a barrier of under 15 meV between them count as one.", "The highest power factor is sought among the dopings of 10¹⁷ to 10²¹ per cm³ that give the coefficient the carriers' own sign, and leave the Fermi level within 0.5 eV of the gap. At 300, 600 and 900 K it is still rising at one of those limits.", "The remaining notes are on the crystal's structure and ground state.", "Learned potentials relaxed some other structures of this formula and put them higher, and DFT didn't calculate them, so one may still be lower."]}, "run_times": {"this_property": ["r²SCAN+SOC single point with band energies, 3 runs (7 atoms, 100 k-points): from 10 s (bands at 48 k-points) to 20 s (bands at 131 k-points) on 16 vCPUs (AMD EPYC), summing to 49 s.", "r²SCAN+SOC single point with band energies, 2 runs (7 atoms, 100 k-points): 16 s (bands at 4 k-points) and 18 s (bands at 12 k-points) on 4 vCPUs (Intel Xeon).", "Gaussian-process model of a hybrid's correction to the bands, 3 runs: 1 to 2 s each on 4 vCPUs (AMD EPYC), summing to 5 s.", "HSE06+SOC single point with band energies, 2 runs (7 atoms, 75 k-points, light settings): 3.5 min (bands at 20 k-points) and 5.8 min (bands at 26 k-points) on 16 vCPUs.", "BoltzTraP2, band interpolation and Boltzmann transport (7 atoms, 9 bands, 201 irreducible k-points): 7 s on 4 vCPUs (AMD EPYC).", "BoltzTraP2, band interpolation and search for valleys (7 atoms, 9 bands, 201 irreducible k-points): 3 s on 4 vCPUs (AMD EPYC).", "Together these used 2.7 vCPU-hours."]}}